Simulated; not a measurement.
{"formula": "BaZnOTe", "space_group": "Cmcm", "property": "electric field gradients and quadrupole couplings", "method": {"name": "r²SCAN+rVV10", "program": "dft", "known_error": "In our tests on 74 crystals, 83 quadrupole couplings of various elements lay typically 10% from the measured ones, and within 25% four times in five, though small ones can be far off."}, "notes": ["The gradients are for atoms at rest. Vzz is the tensor's principal value of largest size. A coupling is the size of eQVzz/h, for the isotope's tabulated quadrupole moment Q (Stone, IAEA, INDC(NDS)-0833, 2021).", "Spin–orbit coupling is left out, which can move the gradients at and beside Te. In our tests it moved some heavy elements' by next to nothing, and Bi's in Bi₂Se₃ by over half.", "The remaining notes are on the crystal's structure and ground state.", "The gap of an oxide of Zn, Cd, In or tetravalent Sn in r²SCAN+rVV10 is often half the real one.", "With spin–orbit coupling a gap in r²SCAN+rVV10 is usually too narrow, so it needn't be nearer the real one than the gap without."], "structure": {"cell": {"a": 4.241, "b": 13.956, "c": 6.256}, "sites": [["Ba", "4c", 0, 0.409, 0.25], ["Zn", "4c", 0, 0.0881, 0.25], ["O", "4a", 0, 0, 0], ["Te", "4c", 0, 0.6957, 0.25]], "relaxed_in": "r²SCAN+rVV10", "starting_structure": "a calculated one from the Open Quantum Materials Database"}, "values": {"sites": {"Ba": {"Vzz_1e21_V_per_m2": 7.74, "asymmetry": 0.5, "isotope": "137Ba", "quadrupole_coupling_size_MHz": 44.2, "highest_NQR_line_MHz": 23.0}, "Zn": {"Vzz_1e21_V_per_m2": 1.93, "asymmetry": 0.66, "Vzz_axis": "along a", "isotope": "67Zn", "quadrupole_coupling_size_MHz": 5.69, "highest_NQR_line_MHz": 1.59}, "O": {"Vzz_1e21_V_per_m2": 7.06, "asymmetry": 0.12, "isotope": "17O", "quadrupole_coupling_size_MHz": 4.37, "highest_NQR_line_MHz": 1.31}, "Te": {"Vzz_1e21_V_per_m2": -26.8, "asymmetry": 0.34}}}, "ground_state": {"method": "r²SCAN+rVV10", "program": "dft", "energy_above_hull_meV_per_atom": 72, "magnetic_order": "none"}, "notes_on_the_results": {"notes": ["The remaining notes are on the crystal's structure and ground state.", "The crystal's relaxation began in space group Cmc2_1 with 8 atoms in the primitive cell, and ended within 0.03 Å of the higher symmetry of space group Cmcm.", "Another structure of this formula, one from Alexandria in space group P6_3mc, lies 38 meV per atom below the crystal."]}, "run_times": {"this_property": ["r²SCAN+rVV10 single point with electric field gradients (8 atoms, 216 k-points): 40 s on 4 vCPUs (Intel Xeon)."]}}